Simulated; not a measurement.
{"formula": "K3LaSb2O6", "space_group": "P-3m1", "property": "electric field gradients and quadrupole couplings", "method": {"name": "r²SCAN", "program": "dft", "known_error": "In our tests on 74 crystals, 83 quadrupole couplings of various elements lay typically 10% from the measured ones, and within 25% four times in five, though small ones can be far off."}, "notes": ["The gradients are for atoms at rest. Vzz is the tensor's principal value of largest size. A coupling is the size of eQVzz/h, for the isotope's tabulated quadrupole moment Q (Stone, IAEA, INDC(NDS)-0833, 2021). A site's number counts its element's sites in the structure's order.", "Spin–orbit coupling is left out, which can move the gradients at and beside Sb. In our tests it moved some heavy elements' by next to nothing, and Bi's in Bi₂Se₃ by over half.", "The remaining notes are on the crystal's structure and ground state.", "The gap in r²SCAN is typically 20 to 30% too narrow, by our tests."], "structure": {"cell": {"a": 6.216, "c": 7.171}, "sites": [["K", "1a", 0, 0, 0], ["K", "2d", "1/3", "2/3", 0.3594], ["La", "1b", 0, 0, 0.5], ["Sb", "2d", "1/3", "2/3", 0.8343], ["O", "6i", 0.1773, 0.8227, 0.7005]], "relaxed_in": "r²SCAN", "starting_structure": "a guess, made by putting other elements into another crystal's structure, and relaxing or resizing it with learned potentials"}, "values": {"sites": {"K1": {"Vzz_1e21_V_per_m2": -2.76, "asymmetry": 0.0, "isotope": "39K", "quadrupole_coupling_size_MHz": 4.02, "highest_NQR_line_MHz": 2.01}, "K2": {"Vzz_1e21_V_per_m2": 0.073, "asymmetry": 0.0, "isotope": "39K", "quadrupole_coupling_size_MHz": 0.106, "highest_NQR_line_MHz": 0.053}, "La": {"Vzz_1e21_V_per_m2": -4.56, "asymmetry": 0.0, "isotope": "139La", "quadrupole_coupling_size_MHz": 22.7, "highest_NQR_line_MHz": 4.86}, "Sb": {"Vzz_1e21_V_per_m2": -31.7, "asymmetry": 0.0, "Vzz_axis": "along c", "isotope": "121Sb", "quadrupole_coupling_size_MHz": 416, "highest_NQR_line_MHz": 125}, "O": {"Vzz_1e21_V_per_m2": 7.01, "asymmetry": 0.18, "isotope": "17O", "quadrupole_coupling_size_MHz": 4.34, "highest_NQR_line_MHz": 1.29}}}, "ground_state": {"method": "r²SCAN", "program": "dft", "energy_above_hull_meV_per_atom": 0, "magnetic_order": "none"}, "notes_on_the_results": {"notes": ["By Löwdin's projections, Sb's p orbital along the axis of Vzz holds 1.02 electrons, and the two across it 0.60 each on average. These counts move charge from anions to cations, so they compare only between sites with like neighbours, and to about 0.03 electron. In our tests such counts followed large changes of a gradient, but not always those of about 10%."]}, "run_times": {"this_property": ["r²SCAN single point with electric field gradients (12 atoms, 180 k-points): 21 s on 4 vCPUs (Intel Xeon).", "r²SCAN single point (12 atoms, 180 k-points): 15 s on 4 vCPUs (Intel Xeon).", "Together these used 2.4 vCPU-minutes."]}}